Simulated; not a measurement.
{"formula": "RbCrP2Se7", "space_group": "C2", "property": "altermagnetism and spin splitting", "method": {"name": "r²SCAN+rVV10", "program": "dft", "known_error": "Its classing of a given order agreed with a second analysis for all 137 antiferromagnets in our tests, so it is as sure as the calculated order and structure."}, "notes": ["In the calculated order, spins are parallel out to 6.67 Å, and opposed in all of the Cr–Cr pairs at 6.79 Å and in 2/3 at 9.08 Å. The real crystal's pattern can be another.", "The remaining notes are on the crystal's structure and ground state.", "Without a U, the gap in r²SCAN+rVV10 of a compound with moments on an open d shell can be several times too narrow.", "r²SCAN+rVV10 can choose the wrong magnetic order, or give one to a crystal that really has none."], "structure": {"cell": {"a": 9.077, "b": 10.104, "c": 6.674, "beta": 97.85}, "sites": [["Rb", "2a", 0, 0, 0], ["Cr", "2b", 0, 0.5875, 0.5], ["P", "4c", 0.2021, 0.2398, 0.5774], ["Se", "2b", 0, 0.1027, 0.5], ["Se", "4c", 0.1453, 0.4181, 0.7333], ["Se", "4c", 0.1558, 0.6111, 0.2146], ["Se", "4c", 0.1786, 0.7582, 0.6843]], "relaxed_in": "r²SCAN+rVV10", "starting_structure": "a calculated one from the Open Quantum Materials Database"}, "values": {"is_altermagnet": false, "largest_spin_moment_within_a_sphere_μB": 2.85}, "ground_state": {"method": "r²SCAN+rVV10", "program": "dft", "energy_above_hull_meV_per_atom": 0, "magnetic_order": "antiferromagnetic"}, "notes_on_the_results": {"notes": ["It isn't an altermagnet, since a translation takes one spin's atoms to the other's, which makes the two spins' bands the same at every k-point. None of the orders that were searched is one."]}}